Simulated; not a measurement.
{"formula": "CaCuGe", "space_group": "P-6m2", "property": "optical response and colour of a metal", "method": {"name": "r²SCAN", "program": "dft", "known_error": "In our tests on 21 metals, its reflectance near 633 nm missed the measured one by 4 percentage points in the median, but by 19 to 28 in copper, TiN and AuAl₂, and in an earlier test by 38 in VN."}, "notes": ["The spectrum is that of independent particles, without local fields or spin–orbit coupling. The free electrons' damping isn't calculated, but taken as 0.1 eV. The transitions between bands are smeared by 0.1 eV, and their lifetimes, which would smooth peaks and dips, are left out.", "r²SCAN puts the filled d bands of Cu too high, so any transitions from them begin too low, in a true metal by some tenths of an eV.", "The lowest plasmon is taken as the first energy at which ε₁ rises through zero with an ε₂ under 2, or under 5 if that zero is sharp. The strongest peak of energy loss can lie far higher."], "caution": "The crystal's structure or ground state is in some doubt; see the notes after the results.", "structure": {"cell": {"a": 4.254, "c": 3.808}, "sites": [["Ca", "1a", 0, 0, 0], ["Cu", "1d", "1/3", "2/3", 0.5], ["Ge", "1f", "2/3", "1/3", 0.5]], "relaxed_in": "r²SCAN", "starting_structure": "a calculated one from the Materials Project"}, "values": {"unscreened_plasma_energy_of_free_electrons_eV": 5.24, "least_unscreened_plasma_energy_over_polarisations_eV": 4.43, "polarisation_of_plasmon_and_onset": "along c", "lowest_plasmon_eV": 2.18, "interband_onset_eV": null, "width_of_clear_window_above_plasmon_eV": 0.2, "reflectance_percent": {"450 nm": 53, "550 nm": 40, "633 nm": 55, "650 nm": 58}, "permittivity_at_633_nm": {"ε1": 4.5, "ε2": 12}, "dip_in_reflectance": {"wavelength_nm": 560, "reflectance_percent": 39}, "interband_ε2": {"0.5 eV": 10, "0.75 eV": 20, "1 eV": 12, "1.25 eV": 1.9, "1.5 eV": 1.1, "2 eV": 12, "3 eV": 9.2, "5 eV": 6.8}, "colour_CIELAB": {"L*": 73, "a*": 9, "b*": -7, "C*": 12}, "sunlight_absorbed_by_an_opaque_piece_percent": 41, "daylight_through_a_10_nm_film_percent": 45, "width_of_hyperbolic_range_eV": 0.33, "absorption_of_a_small_sphere_in_water_um2_per_um3": {"400 to 700 nm": 25, "700 to 1350 nm": 7.6}, "mean_interband_ε2_from_800_to_2500_nm": 9.5}, "ground_state": {"method": "r²SCAN", "program": "dft", "energy_above_hull_meV_per_atom": 21, "magnetic_order": "none"}, "notes_on_the_results": {"notes": ["A reflectance is a flat surface's at normal incidence, and the colour is that of its mirror reflection in daylight. They and ε are means over polarisations. The film is free-standing, and the sunlight is AM1.5G. The sphere is far smaller than the wavelength, and a value for a range is a mean over photon energy. The dip is the lowest clear local minimum from 390 to 750 nm, and its place is only rough.", "The crystal is so anisotropic that the film is calculated from the whole tensor of ε, and not from its mean. The film's value is the daylight that passes through flat grains which are much wider than the wavelength, averaged over all their orientations, for unpolarised light that falls face on. A single crystal 10 nm thick would pass 18 to 52%, depending on its orientation. A film whose grains are far smaller than its thickness would pass 32%, by Bruggeman's effective medium. We haven't tested either model of the grains against a measured film, and grains of a size between them can give a value outside both.", "The free electrons' plasma energy is 5.24 eV (4.4 across c and 6.6 along c). The plasmon is given for light polarised along c, where the crystal conducts best. With the transitions between bands, the lowest plasmon lies at 2.18 eV, where that polarisation's ε₁ rises through zero and ε₂, with the free electrons' part, is 1.1. By axis, the lowest plasmons are: 1.37 eV across c and 2.18 eV along c.", "Up to 8 eV, the mean ε₂ of the transitions between bands has local peaks of 20 at 0.8 eV, 20 at 2.3 eV and 9.0 at 4.4 eV. For light polarised along c, the ε₂ of the transitions between bands is already over 1 at 0.3 eV, the lowest energy that is looked at, so no onset is given. But it falls under 1 higher up. Counting only energies below 5 eV, it stays there longest from 0.61 eV, and that stretch ends at 2.38 eV. It stays under 1 from the plasmon up to 2.38 eV, which is a clear window of 0.20 eV.", "At 633 nm, by axis, ε is 8.3 + 17i across c and −3.1 + 1.2i along c. Depending on the polarisation, it reflects 46% across c and 73% along c, a contrast of 26 points by the unrounded values.", "Between 0.5 and 5 eV, a small sphere of it in water absorbs with its most prominent peak at 1.93 eV, where its cross-section for each volume is 60 μm² per μm³ and ε is −3.5 + 1.3i for the polarisation that absorbs most. The sphere's plasmon needs ε₁ near −3.5 and a small ε₂.", "From 1.40 eV to 1.73 eV the crystal is hyperbolic: ε₁ is negative for one polarisation and positive for another, and in both larger in size than ε₂. The loss matters least at 1.52 eV, where ε is 9.3 + 2.3i across c and −12 + 1.6i along c. Its lower end is set by the positive ε₁, and just beyond it ε is 1.2 + 1.6i across c. Its upper end is set by the positive ε₁, and just beyond it ε is 15 + 16i across c.", "The remaining notes are on the crystal's structure and ground state.", "The crystal lies 21 meV per atom above another structure of this formula, one from the Materials Project in space group Pnma."]}, "run_times": {"this_property": ["r²SCAN single point with independent-particle optics (3 atoms, 1,200 k-points, 45 bands, k·p interpolation between the k-points): 25 s on 4 vCPUs (Intel Xeon)."]}}